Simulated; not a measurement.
{"formula": "MgZrAu2", "space_group": "Fm-3m", "property": "orbital make-up of the electronic states", "method": {"name": "r²SCAN, with Löwdin's projections of the states", "program": "our DFT code", "known_error": "In our tests on 61 crystals, our DFT code and VASP agreed within 0.05 eV on a centre and 1 point on a share nine times in ten, but another choice of orbitals often changes a share by 10 to 60% of itself, and typically moves a centre by 0.1 eV, or by 0.3 for an early metal's d and 0.7 for a metal's p."}, "notes": ["Our DFT code projects the states on free atoms' orbitals, made orthogonal by Löwdin's method, and our own script averages over energy, so counts and shares are approximate.", "A shell's centre is the mean energy of the middle 80% of its filled states, over all its element's atoms, and its marks are the means around their 10% and 90% points. Its count includes its share of the bonds, so a formally empty shell has one too.", "Energies are from the Fermi level, and states are counted down to −12 eV, or −17 for Zr 4d. A shell may have gaps between its marks, so its centre is a mean and needn't be a level. Weight in a distant band can pull a mark far out, and the centre too.", "Densities of states are of both spins, and are converged to about 5%, except beside narrow peaks and in dips. Those at the Fermi level are averaged over about 0.1 eV, so beside a steep edge they take in its tail.", "The rest of the states lies in shells that aren't named, such as most elements' outer s, or in no orbital, as between the atoms. Most metals' empty p shells aren't projected on, so their neighbours' counts and shares take in part of that weight.", "These states are calculated without spin–orbit coupling, which would split Au 5d."], "structure": {"cell": {"a": 6.691}, "sites": [["Mg", "4a", 0, 0, 0], ["Zr", "4b", 0.5, 0.5, 0.5], ["Au", "8c", 0.25, 0.25, 0.25]], "relaxed_in": "r²SCAN", "starting_structure": "a calculated one from the Alexandria database"}, "values": {"filled_shells": {"Zr 4d": {"electrons_per_atom": 3.4, "centre_eV": -2.49, "lower_mark_eV": -6.0, "upper_mark_eV": -0.2}, "Au 5d": {"electrons_per_atom": 9.6, "centre_eV": -5.14, "lower_mark_eV": -6.1, "upper_mark_eV": -3.9}}, "states_at_the_fermi_level_per_eV_per_atom": 0.46, "mean_states_per_eV_per_atom_in_ranges_from_the_fermi_level": {"−1.5 to 0 eV": 0.52, "−0.3 to 0 eV": 0.59, "0 to 0.3 eV": 0.35, "0 to 1.5 eV": 0.47}, "shares_at_the_fermi_level_percent": {"Zr 4d": 61, "Au 5d": 11, "the rest": 28}, "states_at_the_fermi_level_per_eV_per_atom_of_its_element": {"Zr 4d": 1.1, "Au 5d": 0.1}}, "ground_state": {"method": "r²SCAN", "program": "our DFT code", "energy_above_hull_meV_per_atom": 0, "magnetic_order": "none"}, "notes_on_the_results": {"notes": ["Within 1.5 eV of the Fermi level the density of states, per eV and atom and averaged over about 0.1 eV, is highest (1.25) at the upper end of that range. Within 1.5 eV of the Fermi level it is lowest (0.27) at +0.50 eV."]}, "run_times": {"this_property": ["Our DFT code, r²SCAN single point with density of states (4 atoms, 9×9×9 k-mesh, 17×17×17 k-mesh for the density of states): 14 s on 4 vCPUs (AMD EPYC)."]}}